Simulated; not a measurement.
{"formula": "U3O8", "space_group": "Cmcm", "property": "magnetic ground state among collinear orders", "method": {"name": "r²SCAN+U (U = 1 eV on uranium)", "program": "dft", "known_error": "On oxides and halides of Ce and uranium we have tested it on only two measured magnets, which are too few to give its error."}, "notes": ["The moments are spins alone, and a site's is that within a sphere whose radius is about 0.4 of its atom's shortest bond.", "A label such as U1 counts that element's sites, in the structure's order.", "The values with spin–orbit coupling rest on a further run, with no atom moved and the spins started along c. All the others leave it out.", "The moments on uranium are the spins alone, without the orbital moment, which opposes the spin and is usually as large or larger. The real moments on uranium, and their order, may be quite different, or they may vanish.", "In our tests on UO₂, CeO₂ and CeF₃, the gap in r²SCAN+U was about 1 to 3 eV too narrow (against the measured gaps in Chen and Kaltsoyannis, J. Phys. Chem. C 126, 11426, 2022; Lukens et al., Chemical Science, 2023; and Itoh et al., Journal of Luminescence, 2009).", "With spin–orbit coupling a gap in r²SCAN+U is usually too narrow, so it needn't be nearer the real one than the gap without."], "caution": "Some of these results are doubtful; see the notes after them.", "structure": {"cell": {"a": 7.084, "b": 11.513, "c": 8.336}, "sites": [["U", "4c", 0, 0.0113, 0.25], ["U", "4c", 0, 0.3332, 0.25], ["U", "4c", 0, 0.6509, 0.25], ["O", "4a", 0, 0, 0], ["O", "4c", 0, 0.8308, 0.25], ["O", "8f", 0, 0.3486, 0.5216], ["O", "8g", 0.1818, 0.1896, 0.25], ["O", "8g", 0.1826, 0.4779, 0.25]], "relaxed_in": "r²SCAN+U (U = 1 eV on uranium)", "starting_structure": "a measured one from the Crystallography Open Database"}, "values": {"magnetic_order": "antiferromagnetic", "kind_of_order_is_decided_in_this_method": true, "net_moment_μB_per_formula_unit": 0.0, "site_moments_μB": {"U1": [0.89, -0.89], "U2": [0.9, -0.9], "O4": [0.03, -0.03]}, "with_spin_orbit": {"sizes_of_spin_moments_μB": {"U": {"from": 0.0, "to": 0.83}}}, "without_it_on_the_same_k_points": {"sizes_of_spin_moments_μB": {"U": {"from": 0.0, "to": 0.9}}}, "list_of_orders": [{"order": "the ground state's order (spins opposed in none of the U1–U2 pairs at 3.71 Å, all at 4.09 Å and all of the U1–U1 pairs at 4.18 Å)", "energy_meV_per_magnetic_atom": -7.1}, {"order": "spins opposed in all of the U1–U2 pairs at 3.71 Å, all at 4.09 Å and all of the U1–U1 pairs at 4.18 Å", "energy_meV_per_magnetic_atom": -6.4}, {"order": "spins opposed in none of the U1–U2 pairs at 3.71 Å, half at 4.09 Å and all of the U1–U1 pairs at 4.18 Å", "energy_meV_per_magnetic_atom": -5.8}, {"order": "parallel spins", "energy_meV_per_magnetic_atom": 0}]}, "ground_state": {"method": "r²SCAN+U", "program": "dft", "energy_above_hull_meV_per_atom": 0}, "notes_on_the_results": {"notes": ["By their coarse meshes of k-points, the list's energies can be several meV off.", "Spins are parallel out to 3.71 Å, and opposed in all of the U1–U2 pairs at 4.09 Å and in all of the U1–U1 pairs at 4.18 Å. The spins form alternating (101) layers, 2.7 Å apart. The pairs that O bridges at over 140° are U–O–U at 4.18 Å (180°), all opposed.", "This is the lowest state found from 21 collinear starts. The list's distances and energies, per magnetic atom, are from rougher runs with fewer k-points, on the structure relaxed from parallel spins. With the full k-points, and relaxed only where that promised a gain, this state lies 7.1 meV per magnetic atom below parallel spins. Relaxing this order promised next to no gain, so its structure is the one to which the parallel start relaxed. The list leaves out further states, from −5.5 up. The atoms that count as magnetic here are 2/3 of the U.", "The electrons with a U may settle in several states, and this is the lowest that a search found in this cell.", "The ground state's band edges weren't searched for again with spin–orbit coupling, so its gap with that may be too wide."]}}